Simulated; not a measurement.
{"subject": "Diffusion of one Mn adatom on Ta(110) under 1.5% of biaxial tension", "series": ["Adatoms on Ta(110) under 1.5% of biaxial tension, in which the adatom changes", "Mn adatoms on Ta(110), under strain, in which the biaxial strain changes"], "substrate": "The cell has Ta₆₄ and one adatom, in 11.58 × 11.58 Å at 109°, and is 22.5 Å high. It was cut from the bcc crystal (a = 3.294 Å in r²SCAN+rVV10), with close-packed rows along x, and its lowest 32 atoms are held. The clean slab was relaxed in each semilocal method, also from one random shake, which found nothing lower by over 0.02 eV. No other reconstruction was tried, whatever the real face does.", "method": {"r²SCAN+rVV10": "Plane-wave PAW in the DFT code, with a cutoff of 510 eV (the middle of a smooth one), 3 × 3 k-points centred on Γ, Gaussian smearing of 0.15 eV extrapolated to zero, and a dipole correction. Spin is collinear, with a free moment. Each site and saddle is converged to 0.03 eV/Å on DFT's own forces, and each saddle's DFT curvature along its path is negative or nearly zero, unless a doubt says otherwise. Forces had an SCF tolerance of 1e-6 eV an atom, which is looser than the default. Each energy had the default, and the program's search for lower electronic states.", "PBEsol": "Converged in the same way at its own lattice constant (-0.4%), with a cutoff of 420 eV. Its points began at r²SCAN+rVV10's, and it had no search of its own for other sites or paths.", "RPBE": "Converged in the same way at its own lattice constant (+1.4%), with a cutoff of 420 eV. Its points began at r²SCAN+rVV10's, and it had no search of its own for other sites or paths.", "search": "The learned potential PET-OMat-S v1.0.0, corrected to this case's 27 r²SCAN+rVV10 points, proposed the structures. From 6 unlike places it found 1 site and traced 2 paths between sites, and 2 exchanges with one surface atom, of which DFT followed the lowest if it came within about 0.6 eV of the hops. Every energy here is DFT's, but which sites a saddle joins, and the stability of each point in other directions, rest on that corrected potential. An exchange that DFT didn't follow can still end far below the adatom's lowest site.", "left_out": "The energies have no zero-point or thermal part, and no spin–orbit coupling. The cell is neutral, and the surface has no defects but those named."}, "known_errors": ["No measurement on a strained, capped, alloyed or partly covered metal was compared. Against 87 measured barriers on flat faces, mostly of metals, r²SCAN+rVV10's median error is 26% (0.08 eV), more often too high than too low, which misses our mark of 20%. Between cases that share an adatom or a substrate and differ by over 0.1 eV, it has the right order in 169 of 186 pairs, with a mean error of 47% of the mean difference. The measurements have errors too, and those of different laboratories sometimes differ severalfold. On the 67 that all three have, the median errors are 25% in r²SCAN+rVV10, 26% in PBEsol and 19% in RPBE.", "Against 26 measured adsorption energies of metal atoms, nearly all on metals, r²SCAN+rVV10's median error is 26% (0.53 eV; always guessing the measured median gives 15%), and it binds too strongly in 21. That misses our mark of 10%.", "A harder search from other starts, begun on another potential, was made for 24 random cases of this sort. It changed none of 31 barriers by over 0.03 eV, and 2 more had a value in only one of the searches. Rearranged structures are only met by chance, and it met one over 0.1 eV below the usual search's lowest in 1 of those cases. In one its lowest site was 1.6 eV (20%) higher.", "In 15 random cases on flat metals, two more layers with a finer k-mesh and more vacuum changed barriers by a mean of 0.01 eV (2% of their mean size) and at most 0.03 eV, and adsorption energies by a mean of 0.04 eV (1% or less of their mean size) and at most 0.14 eV. In 1 case the larger cell gave no barrier. In one more the two cells' lowest sites were unlike structures, 2.8 eV apart.", "In 11 random cases on flat metals, a wider cell changed barriers by a mean of 0.01 eV (3% of their mean size) and at most 0.07 eV, and adsorption energies by a mean of 0.04 eV (1% of their mean size) and at most 0.11 eV. In one more the two cells' lowest sites were unlike structures, 1.1 eV apart."], "meanings": "An adsorption energy is from the clean slab and the free atom, and is negative where the atom binds. A barrier for hopping is the highest saddle on the lowest route that was found from the adatom's lowest site to a copy of it, less that site's energy. A structure counts as rearranged, and not as a site, if an atom of the slab has left its place, or if the adatom lies over 2 Å below where it would touch the slab from above (by covalent radii).", "energies_eV": {"barrier for hopping, in the easiest direction": {"r²SCAN+rVV10": 0.332, "PBEsol": 0.428, "RPBE": 0.36}, "adsorption energy": {"r²SCAN+rVV10": -3.46, "PBEsol": -3.863, "RPBE": -3.022}}, "agreement_between_methods": ["The barrier for hopping spans 0.096 eV among these 3 methods, or 26% of their mean size.", "The adsorption energy spans 0.841 eV among these 3 methods, or 24% of their mean size.", "They agree on the sign of each energy that more than one of them gives."], "rates_per_second": {"about": "At 25, 100, 250 and 400 °C, for crossing one copy of that saddle from the site that its barrier counts from, by transition-state theory with no tunnelling or recrossing. Every method takes r²SCAN+rVV10's prefactors, which treat the adatom alone, on a held slab, as a quantum harmonic oscillator. The prefactors haven't been checked against measurements, and an error of 0.1 eV in a barrier changes a rate 49-fold at 25 °C and 5.6-fold at 400 °C.", "hopping, in the easiest direction": {"prefactor": "2.7e12, 2.7e12, 2.7e12, 2.7e12 (from vibrations of 2.1, 3.6 and 4.9 THz at the site, and 2.7 and 4.9 THz across the saddle)", "r²SCAN+rVV10": "6.7e6, 8.9e7, 1.7e9, 8.8e9", "PBEsol": "1.6e5, 4.5e6, 2.0e8, 1.7e9", "RPBE": "2.2e6, 3.7e7, 9.2e8, 5.5e9", "fastest_over_slowest": "42, 20, 8.4, 5.2"}}, "routes_in_r²SCAN+rVV10": {"barrier for hopping, in the easiest direction": "Routes of this height span the whole plane. On the corrected potential one of them has 1 move, of 2.9 Å, and advances by (-1.0, 2.7) Å."}, "sites_and_saddles_in_r²SCAN+rVV10": {"lowest site": {"place": "a long bridge (the lattice's own site)", "nearest_neighbours_A": "2 Ta at 2.65, 2 Ta at 3.01", "height_over_the_clean_slab's_outermost_atom_A": 1.97, "most_displaced_atom_of_the_slab": "Ta, by 0.08 Å", "adatom's_Bader_charge_e": -0.04, "adatom's_Hirshfeld_moment_muB": 4.15, "cell's_moment_muB": 3.12, "change_in_the_work_function_eV": -0.41, "atoms_around_the_adatom_A": "Mn 0.00 0.00 0.00; Ta -1.01 -1.42 -1.99; Ta 1.01 1.43 -1.99; Ta -1.89 1.34 -1.92; Ta 1.89 -1.33 -1.93; Ta 0.00 0.00 -4.16"}, "saddle of the hop": {"energy_over_the_lowest_site_eV": 0.332, "place": "a short bridge", "nearest_neighbours_A": "1 Ta at 2.64, 1 Ta at 2.65", "height_over_the_clean_slab's_outermost_atom_A": 2.12, "most_displaced_atom_of_the_slab": "Ta, by 0.11 Å", "adatom's_Bader_charge_e": 0.04, "adatom's_Hirshfeld_moment_muB": 4.43, "cell's_moment_muB": 3.58, "change_in_the_work_function_eV": -0.49, "adatom's_rough_share_of_the_motion_along_the_path": 0.96, "atoms_around_the_adatom_A": "Mn 0.00 0.00 0.00; Ta 1.50 -0.01 -2.17; Ta -1.51 0.03 -2.17; Ta -0.46 -2.65 -2.05; Ta 0.45 2.67 -2.05; Ta 2.42 -2.75 -2.10; Ta -2.43 2.77 -2.10"}}, "clean_surface": {"work_function_eV": {"r²SCAN+rVV10": 4.93, "PBEsol": 4.83, "RPBE": 4.6}, "top_layer's_d_band_centre_from_the_Fermi_level_eV": {"r²SCAN+rVV10": {"Ta": 1.22}}}, "free_atom": {"moment_muB": {"r²SCAN+rVV10": 5.0, "PBEsol": 5.0, "RPBE": 5.0}}, "run_times": ["r²SCAN+rVV10 relaxation of a bulk metal in the DFT code (1 atoms): 12 s on 8 vCPUs (AMD EPYC).", "r²SCAN+rVV10 relaxation of a clean slab (64 atoms): 975 s on 16 vCPUs (AMD EPYC).", "search for sites and paths on the learned potential PET-OMat-S v1.0.0 (65 atoms): 81 s on 8 vCPUs (AMD EPYC).", "r²SCAN+rVV10 single points that steer the search in the DFT code, 4 runs (65 atoms): 21 to 45 s each on one H100.", "search for sites and paths on the learned potential PET-OMat-S v1.0.0, corrected to the DFT points so far, 4 runs (65 atoms): 75 to 128 s each on 8 vCPUs (AMD EPYC, Intel Xeon).", "r²SCAN+rVV10 points that settle a minimum, and its search for lower states, in the DFT code, 2 runs (65 atoms): 82 s each on one H100.", "r²SCAN+rVV10 points that settle a saddle, and its search for lower states, in the DFT code, 2 runs (65 atoms): 75 to 168 s each on one H100.", "r²SCAN+rVV10 single point of a clean slab, with the search for lower states, in the DFT code (64 atoms): 1,657 s on 16 vCPUs (AMD EPYC).", "r²SCAN+rVV10 states of a free atom in the DFT code (1 atoms): 39 s on 8 vCPUs (AMD EPYC).", "r²SCAN+rVV10 single points for the adatom's vibrations in the DFT code, 2 runs (65 atoms): 64 to 72 s each on one H100.", "PBEsol relaxation of a bulk metal in the DFT code (1 atoms): 8 s on 8 vCPUs (AMD EPYC).", "PBEsol relaxation of a clean slab, 2 runs (64 atoms): 60 to 482 s each on 16 vCPUs (AMD EPYC, AMD EPYC 9755).", "PBEsol single point of a clean slab, with the search for lower states, in the DFT code (64 atoms): 620 s on 16 vCPUs (Intel Xeon).", "PBEsol states of a free atom in the DFT code (1 atoms): 10 s on 8 vCPUs (AMD EPYC).", "PBEsol points that settle a saddle, and its search for lower states, in the DFT code (65 atoms): 78 s on one H100.", "PBEsol points that settle a minimum, and its search for lower states, in the DFT code (65 atoms): 61 s on one H100.", "RPBE relaxation of a bulk metal in the DFT code (1 atoms): 9 s on 8 vCPUs (AMD EPYC).", "RPBE relaxation of a clean slab, 2 runs (64 atoms): 84 to 898 s each on 16 vCPUs (Intel Xeon, Intel Xeon 6975P-C).", "RPBE single point of a clean slab, with the search for lower states, in the DFT code (64 atoms): 515 s on 16 vCPUs (AMD EPYC).", "RPBE states of a free atom in the DFT code (1 atoms): 13 s on 8 vCPUs (AMD EPYC).", "RPBE points that settle a saddle, and its search for lower states, in the DFT code (65 atoms): 65 s on one H100.", "RPBE points that settle a minimum, and its search for lower states, in the DFT code (65 atoms): 46 s on one H100."]}